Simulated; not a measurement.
{"material": "monolayer BiOBr on TaC(100)", "family": "contacts to monolayer semiconductors", "design": {"channel": "BiOBr", "contact": "TaC", "face": null}, "system": "monolayer BiOBr on TaC(100)", "channel": "BiOBr", "contact": "TaC", "contact_structure": "rock salt", "contact_face": "(100)", "method": "One unstrained sheet on a slab of the contact, relaxed in r²SCAN+rVV10 by our DFT code, with 0.1 eV of Gaussian smearing, from a structure that the learned potential PET-MAD had chosen and relaxed. The Fermi level and the electrostatic potential are from r²SCAN+rVV10 single points in our DFT code. The work of separation is from r²SCAN+rVV10 single points on the whole and its two parts, in our DFT code. The free sheet's HSE06 band edges, from our DFT code, with spin–orbit shifts from HSE06 runs with and without the coupling in our DFT code, are placed by the electrostatic potential at the sheet's innermost atoms. The values are the cells' weighted mean. The check against measurements used spin–orbit shifts from r²SCAN+rVV10 in VASP, and wasn't repeated with the shifts that are used here.", "check_against_measurements": {"summary": "Against published spectra of 18 monolayers on clean conductors (such as those of Bruix et al.), hole barriers were 0.20 eV off (root mean square, and 0.64 at worst), and the change from one channel to another 0.13 eV off, while three monolayer transistors' electron barriers (Xing et al. and Liu et al.) were 0.16 to 0.63 eV under the calculated ones. The change from one contact to another is much less sure: in those spectra it was 0.23 eV off, no better than predicting no change (0.20), and in devices, mostly of thicker flakes that were calculated as one sheet, it was 0.34 eV off against 0.42, a gain that rests on one laboratory's series, with only 5 of 14 large calculated changes measured at half their size or more. One more measured contact gave no result, as its relaxation didn't settle. A later comparison, with one spectrum each of MoSSe, WSSe, PtTe₂, phosphorene, arsenene and PbI₂ (such as that of Sakano et al.), was worse: their hole barriers were 0.38 eV off (0.73 for phosphorene), and a change of channel 0.41 eV, against 0.73 for predicting none. Beyond those, only the dichalcogenides of Mo and W, PtSe₂, InSe and GaSe were compared. The other properties, the metallic compounds and most of the other contacts weren't.", "properties": {"electron barrier": {"bar": "missed, with an error of 0.23 eV in a change of contact in spectra, against 0.20 for predicting no change, though it met the bar in devices and, over all the spectra, for a change of channel", "least_change_taken_as_resolved": "0.45 eV"}, "hole barrier": {"bar": "missed, with an error of 0.23 eV in a change of contact in spectra, against 0.20 for predicting no change, though it met the bar in devices and, over all the spectra, for a change of channel", "least_change_taken_as_resolved": "0.45 eV"}}, "failed": {"a barrier's change between two contacts, against spectra": "an error in a change of 0.23 eV, against a bar of 0.40 and 0.20 for predicting no change, though it beat that against devices"}}, "limits": "This is an ideal, clean and static contact to an undoped sheet, unlike a metal that is evaporated straight onto one. The free sheet's edges are moved rigidly, which leaves out the contact's screening of the gap and the mixing of their states. Barriers read from transistors can be far lower. Only pure Fe, Co and Ni have spin, and no charge density wave is looked for, though a contact's free top layer can relax into one. The sheet can shift one thin slab's work function by up to about 0.3 eV.", "caution": "Some of these results are doubtful; see the notes after them.", "definitions": "The electron barrier is the sheet's conduction edge less the Fermi level, and the hole barrier the Fermi level less its valence edge. The spacing is between the two facing planes of atoms. The work of separation parts the two without letting either relax.", "free_sheet": {"structure": "matlockite type", "lattice_A": [3.898, 3.898], "ionisation_energy_eV": 7.879, "electron_affinity_eV": 4.886}, "values": {"electron_barrier_eV": -0.678, "hole_barrier_eV": 3.671, "work_function_of_slab_underside_eV": 3.597, "vacuum_level_change_on_adding_sheet_eV": 0.648, "rigid_work_of_separation_J_per_m2": 0.473, "spacing_between_outer_planes_A": 3.196}, "cells": [{"contact_thickness": "4 planes", "contact_strains": [-0.0214, -0.0214], "area_A2": 75.99, "weight": 0.5, "values": {"electron_barrier_eV": -0.685, "hole_barrier_eV": 3.678, "work_function_of_slab_underside_eV": 3.567, "vacuum_level_change_on_adding_sheet_eV": 0.67, "rigid_work_of_separation_J_per_m2": 0.465, "spacing_between_outer_planes_A": 3.226}, "largest_force_eV_per_A": 0.018, "structure_from_learned_potential": {"cell_A": [[3.898, 7.797, 0.0], [-7.797, 3.898, 0.0], [0.0, 0.0, 29.806]], "symbols": ["Bi", "Br", "Bi", "O", "O", "Br", "Bi", "Br", "Bi", "O", "O", "Br", "Bi", "Br", "Bi", "O", "O", "Br", "Bi", "Br", "Bi", "O", "O", "Br", "Bi", "Br", "Bi", "O", "O", "Br", "Ta", "Ta", "Ta", "Ta", "Ta", "Ta", "Ta", "Ta", "C", "C", "C", "C", "C", "C", "C", "C", "Ta", "Ta", "Ta", "Ta", "Ta", "Ta", "Ta", "Ta", "C", "C", "C", "C", "C", "C", "C", "C", "Ta", "Ta", "Ta", "Ta", "Ta", "Ta", "Ta", "Ta", "C", "C", "C", "C", "C", "C", "C", "C", "Ta", "Ta", "Ta", "Ta", "Ta", "Ta", "Ta", "Ta", "C", "C", "C", "C", "C", "C", "C", "C"], "positions_A": [[-2.417, 10.256, 21.207], [-0.473, 12.199, 22.804], [-0.471, 12.201, 18.714], [-2.419, 12.204, 19.941], [-0.471, 10.254, 19.94], [-2.461, 10.207, 17.089], [-2.423, 14.153, 21.207], [-0.47, 16.101, 22.806], [-0.473, 16.102, 18.717], [-2.413, 16.114, 19.937], [-0.459, 14.151, 19.933], [-2.375, 14.201, 17.081], [1.478, 6.356, 21.207], [3.432, 8.306, 22.804], [3.426, 8.308, 18.714], [1.478, 8.302, 19.931], [3.417, 6.358, 19.933], [1.41, 6.444, 16.918], [1.479, 10.256, 21.204], [3.431, 12.198, 22.806], [3.426, 12.206, 18.702], [1.48, 12.207, 19.931], [3.43, 10.254, 19.94], [1.482, 10.252, 17.068], [1.479, 14.155, 21.206], [3.426, 16.105, 22.806], [3.427, 16.1, 18.703], [1.474, 16.09, 19.937], [3.428, 14.153, 19.927], [1.544, 14.055, 16.918], [0.984, 6.818, 13.74], [1.951, 3.894, 13.712], [-2.92, 8.776, 13.711], [-1.952, 5.854, 13.74], [-0.974, 2.922, 13.712], [0.005, 0.001, 13.7], [-4.873, 4.873, 13.7], [-3.893, 1.951, 13.712], [0.972, 1.941, 13.897], [-5.841, 2.93, 13.897], [-2.928, 3.903, 13.915], [-1.942, 0.97, 13.916], [2.936, 5.844, 13.913], [-3.906, 6.825, 13.913], [-0.968, 7.803, 13.933], [-0.002, 4.867, 13.935], [-1.949, 0.975, 11.532], [2.924, 5.848, 11.532], [-5.848, 2.924, 11.532], [-0.975, 7.797, 11.532], [0.0, 4.873, 11.532], [0.975, 1.949, 11.532], [-3.898, 6.822, 11.532], [-2.924, 3.898, 11.532], [1.949, 3.898, 11.637], [-4.873, 4.873, 11.637], [-1.949, 5.848, 11.637], [-0.975, 2.924, 11.637], [0.0, 0.0, 11.637], [-2.924, 8.772, 11.637], [-3.898, 1.949, 11.637], [0.975, 6.822, 11.637], [-0.975, 2.924, 9.416], [0.0, 0.0, 9.416], [-4.873, 4.873, 9.416], [-3.898, 1.949, 9.416], [0.975, 6.822, 9.416], [1.949, 3.898, 9.416], [-2.924, 8.772, 9.416], [-1.949, 5.848, 9.416], [2.924, 5.848, 9.296], [-3.898, 6.822, 9.296], [-0.975, 7.797, 9.296], [0.0, 4.873, 9.296], [0.975, 1.949, 9.296], [-5.848, 2.924, 9.296], [-2.924, 3.898, 9.296], [-1.949, 0.975, 9.296], [0.0, 4.873, 7.236], [0.975, 1.949, 7.236], [-3.898, 6.822, 7.236], [-2.924, 3.898, 7.236], [-1.949, 0.975, 7.236], [2.924, 5.848, 7.236], [-5.848, 2.924, 7.236], [-0.975, 7.797, 7.236], [0.0, 0.0, 7.0], [-2.924, 8.772, 7.0], [-3.898, 1.949, 7.0], [0.975, 6.822, 7.0], [1.949, 3.898, 7.0], [-4.873, 4.873, 7.0], [-1.949, 5.848, 7.0], [-0.975, 2.924, 7.0]]}, "structure_after_dft": {"cell_A": [[3.898, 7.797, 0.0], [-7.797, 3.898, 0.0], [0.0, 0.0, 29.806]], "symbols": ["Bi", "Br", "Bi", "O", "O", "Br", "Bi", "Br", "Bi", "O", "O", "Br", "Bi", "Br", "Bi", "O", "O", "Br", "Bi", "Br", "Bi", "O", "O", "Br", "Bi", "Br", "Bi", "O", "O", "Br", "Ta", "Ta", "Ta", "Ta", "Ta", "Ta", "Ta", "Ta", "C", "C", "C", "C", "C", "C", "C", "C", "Ta", "Ta", "Ta", "Ta", "Ta", "Ta", "Ta", "Ta", "C", "C", "C", "C", "C", "C", "C", "C", "Ta", "Ta", "Ta", "Ta", "Ta", "Ta", "Ta", "Ta", "C", "C", "C", "C", "C", "C", "C", "C", "Ta", "Ta", "Ta", "Ta", "Ta", "Ta", "Ta", "Ta", "C", "C", "C", "C", "C", "C", "C", "C"], "positions_A": [[-2.416, 10.254, 21.149], [-0.473, 12.2, 22.727], [-0.464, 12.2, 18.665], [-2.418, 12.203, 19.89], [-0.469, 10.253, 19.892], [-2.454, 10.218, 17.059], [-2.42, 14.152, 21.149], [-0.469, 16.102, 22.728], [-0.469, 16.102, 18.666], [-2.414, 16.111, 19.89], [-0.459, 14.149, 19.886], [-2.38, 14.191, 17.054], [1.48, 6.354, 21.153], [3.434, 8.307, 22.727], [3.426, 8.307, 18.666], [1.479, 8.305, 19.886], [3.42, 6.359, 19.887], [1.435, 6.41, 16.968], [1.481, 10.254, 21.15], [3.432, 12.198, 22.729], [3.43, 12.206, 18.656], [1.482, 12.203, 19.886], [3.431, 10.254, 19.892], [1.484, 10.252, 17.031], [1.481, 14.154, 21.152], [3.426, 16.106, 22.729], [3.43, 16.098, 18.656], [1.477, 16.092, 19.89], [3.429, 14.152, 19.886], [1.525, 14.092, 16.962], [0.98, 6.818, 13.719], [1.947, 3.892, 13.698], [-2.922, 8.778, 13.697], [-1.954, 5.853, 13.72], [-0.979, 2.922, 13.698], [0.003, -0.0, 13.69], [-4.876, 4.874, 13.69], [-3.895, 1.951, 13.697], [0.97, 1.944, 13.855], [-5.843, 2.929, 13.854], [-2.928, 3.902, 13.876], [-1.945, 0.971, 13.876], [2.93, 5.844, 13.876], [-3.905, 6.826, 13.876], [-0.972, 7.803, 13.898], [-0.002, 4.868, 13.9], [-1.949, 0.975, 11.498], [2.924, 5.848, 11.498], [-5.848, 2.924, 11.498], [-0.975, 7.797, 11.498], [0.0, 4.873, 11.498], [0.975, 1.949, 11.498], [-3.898, 6.822, 11.498], [-2.924, 3.898, 11.498], [1.949, 3.898, 11.651], [-4.873, 4.873, 11.651], [-1.949, 5.848, 11.651], [-0.975, 2.924, 11.651], [0.0, 0.0, 11.651], [-2.924, 8.772, 11.651], [-3.898, 1.949, 11.651], [0.975, 6.822, 11.651], [-0.975, 2.924, 9.447], [0.0, 0.0, 9.447], [-4.873, 4.873, 9.447], [-3.898, 1.949, 9.447], [0.975, 6.822, 9.447], [1.949, 3.898, 9.447], [-2.924, 8.772, 9.447], [-1.949, 5.848, 9.447], [2.924, 5.848, 9.278], [-3.898, 6.822, 9.278], [-0.975, 7.797, 9.278], [0.0, 4.873, 9.278], [0.975, 1.949, 9.278], [-5.848, 2.924, 9.278], [-2.924, 3.898, 9.278], [-1.949, 0.975, 9.278], [0.0, 4.873, 7.237], [0.975, 1.949, 7.237], [-3.898, 6.822, 7.237], [-2.924, 3.898, 7.237], [-1.949, 0.975, 7.237], [2.924, 5.848, 7.237], [-5.848, 2.924, 7.237], [-0.975, 7.797, 7.237], [0.0, 0.0, 7.022], [-2.924, 8.772, 7.022], [-3.898, 1.949, 7.022], [0.975, 6.822, 7.022], [1.949, 3.898, 7.022], [-4.873, 4.873, 7.022], [-1.949, 5.848, 7.022], [-0.975, 2.924, 7.022]]}}, {"contact_thickness": "5 planes", "contact_strains": [-0.0214, -0.0214], "area_A2": 75.99, "weight": 0.5, "values": {"electron_barrier_eV": -0.671, "hole_barrier_eV": 3.664, "work_function_of_slab_underside_eV": 3.626, "vacuum_level_change_on_adding_sheet_eV": 0.626, "rigid_work_of_separation_J_per_m2": 0.482, "spacing_between_outer_planes_A": 3.166}, "largest_force_eV_per_A": 0.014, "structure_from_learned_potential": {"cell_A": [[3.898, 7.797, 0.0], [-7.797, 3.898, 0.0], [0.0, 0.0, 32.068]], "symbols": ["Bi", "Br", "Bi", "O", "O", "Br", "Bi", "Br", "Bi", "O", "O", "Br", "Bi", "Br", "Bi", "O", "O", "Br", "Bi", "Br", "Bi", "O", "O", "Br", "Bi", "Br", "Bi", "O", "O", "Br", "Ta", "Ta", "Ta", "Ta", "Ta", "Ta", "Ta", "Ta", "C", "C", "C", "C", "C", "C", "C", "C", "Ta", "Ta", "Ta", "Ta", "Ta", "Ta", "Ta", "Ta", "C", "C", "C", "C", "C", "C", "C", "C", "Ta", "Ta", "Ta", "Ta", "Ta", "Ta", "Ta", "Ta", "C", "C", "C", "C", "C", "C", "C", "C", "Ta", "Ta", "Ta", "Ta", "Ta", "Ta", "Ta", "Ta", "C", "C", "C", "C", "C", "C", "C", "C", "Ta", "Ta", "Ta", "Ta", "Ta", "Ta", "Ta", "Ta", "C", "C", "C", "C", "C", "C", "C", "C"], "positions_A": [[-7.239, 11.22, 23.467], [-5.292, 13.17, 25.067], [-5.29, 13.165, 20.966], [-7.244, 13.154, 22.197], [-5.291, 11.218, 22.188], [-7.18, 11.119, 19.168], [-7.237, 15.117, 23.468], [-5.293, 17.06, 25.066], [-5.291, 17.062, 20.974], [-7.239, 17.066, 22.202], [-5.29, 15.116, 22.201], [-7.277, 15.069, 19.352], [-3.344, 7.319, 23.468], [-1.391, 9.267, 25.068], [-1.395, 9.268, 20.977], [-3.335, 9.279, 22.198], [-1.381, 7.317, 22.193], [-3.296, 7.365, 19.34], [-3.342, 11.217, 23.468], [-1.388, 13.167, 25.066], [-1.394, 13.169, 20.975], [-3.342, 13.164, 22.194], [-1.403, 11.219, 22.195], [-3.413, 11.3, 19.19], [-3.341, 15.118, 23.466], [-1.388, 17.06, 25.068], [-1.394, 17.067, 20.963], [-3.34, 17.069, 22.192], [-1.389, 15.116, 22.201], [-3.328, 15.118, 19.327], [0.972, 6.828, 15.998], [1.948, 3.896, 15.96], [-2.923, 8.767, 15.96], [-1.95, 5.847, 15.948], [-0.97, 2.925, 15.958], [0.008, -0.005, 15.993], [-4.868, 4.873, 15.946], [-3.895, 1.952, 15.958], [0.982, 1.943, 16.18], [-5.835, 2.919, 16.175], [-2.918, 3.904, 16.16], [-1.942, 0.981, 16.194], [2.922, 5.841, 16.197], [-3.902, 6.813, 16.161], [-0.982, 7.799, 16.177], [-0.005, 4.877, 16.18], [-1.949, 0.975, 13.817], [2.924, 5.848, 13.817], [-5.848, 2.924, 13.817], [-0.975, 7.797, 13.817], [0.0, 4.873, 13.817], [0.975, 1.949, 13.817], [-3.898, 6.822, 13.817], [-2.924, 3.898, 13.817], [1.949, 3.898, 13.857], [-4.873, 4.873, 13.857], [-1.949, 5.848, 13.857], [-0.975, 2.924, 13.857], [0.0, 0.0, 13.857], [-2.924, 8.772, 13.857], [-3.898, 1.949, 13.857], [0.975, 6.822, 13.857], [-0.975, 2.924, 11.574], [0.0, 0.0, 11.574], [-4.873, 4.873, 11.574], [-3.898, 1.949, 11.574], [0.975, 6.822, 11.574], [1.949, 3.898, 11.574], [-2.924, 8.772, 11.574], [-1.949, 5.848, 11.574], [2.924, 5.848, 11.607], [-3.898, 6.822, 11.607], [-0.975, 7.797, 11.607], [0.0, 4.873, 11.607], [0.975, 1.949, 11.607], [-5.848, 2.924, 11.607], [-2.924, 3.898, 11.607], [-1.949, 0.975, 11.607], [0.0, 4.873, 9.408], [0.975, 1.949, 9.408], [-3.898, 6.822, 9.408], [-2.924, 3.898, 9.408], [-1.949, 0.975, 9.408], [2.924, 5.848, 9.408], [-5.848, 2.924, 9.408], [-0.975, 7.797, 9.408], [0.0, 0.0, 9.314], [-2.924, 8.772, 9.314], [-3.898, 1.949, 9.314], [0.975, 6.822, 9.314], [1.949, 3.898, 9.314], [-4.873, 4.873, 9.314], [-1.949, 5.848, 9.314], [-0.975, 2.924, 9.314], [0.975, 6.822, 7.242], [1.949, 3.898, 7.242], [-2.924, 8.772, 7.242], [-1.949, 5.848, 7.242], [-0.975, 2.924, 7.242], [0.0, 0.0, 7.242], [-4.873, 4.873, 7.242], [-3.898, 1.949, 7.242], [0.975, 1.949, 7.0], [-5.848, 2.924, 7.0], [-2.924, 3.898, 7.0], [-1.949, 0.975, 7.0], [2.924, 5.848, 7.0], [-3.898, 6.822, 7.0], [-0.975, 7.797, 7.0], [0.0, 4.873, 7.0]]}, "structure_after_dft": {"cell_A": [[3.898, 7.797, 0.0], [-7.797, 3.898, 0.0], [0.0, 0.0, 32.068]], "symbols": ["Bi", "Br", "Bi", "O", "O", "Br", "Bi", "Br", "Bi", "O", "O", "Br", "Bi", "Br", "Bi", "O", "O", "Br", "Bi", "Br", "Bi", "O", "O", "Br", "Bi", "Br", "Bi", "O", "O", "Br", "Ta", "Ta", "Ta", "Ta", "Ta", "Ta", "Ta", "Ta", "C", "C", "C", "C", "C", "C", "C", "C", "Ta", "Ta", "Ta", "Ta", "Ta", "Ta", "Ta", "Ta", "C", "C", "C", "C", "C", "C", "C", "C", "Ta", "Ta", "Ta", "Ta", "Ta", "Ta", "Ta", "Ta", "C", "C", "C", "C", "C", "C", "C", "C", "Ta", "Ta", "Ta", "Ta", "Ta", "Ta", "Ta", "Ta", "C", "C", "C", "C", "C", "C", "C", "C", "Ta", "Ta", "Ta", "Ta", "Ta", "Ta", "Ta", "Ta", "C", "C", "C", "C", "C", "C", "C", "C"], "positions_A": [[-7.24, 11.219, 23.4], [-5.295, 13.172, 24.976], [-5.292, 13.162, 20.901], [-7.246, 13.154, 22.136], [-5.292, 11.218, 22.131], [-7.197, 11.147, 19.2], [-7.239, 15.116, 23.394], [-5.296, 17.061, 24.973], [-5.286, 17.061, 20.911], [-7.24, 17.065, 22.136], [-5.292, 15.115, 22.139], [-7.279, 15.075, 19.315], [-3.344, 7.318, 23.395], [-1.393, 9.268, 24.975], [-1.393, 9.267, 20.912], [-3.337, 9.279, 22.137], [-1.381, 7.315, 22.131], [-3.301, 7.361, 19.307], [-3.342, 11.216, 23.399], [-1.388, 13.169, 24.973], [-1.397, 13.171, 20.911], [-3.344, 13.167, 22.131], [-1.405, 11.221, 22.132], [-3.406, 11.286, 19.202], [-3.342, 15.116, 23.396], [-1.389, 17.06, 24.976], [-1.393, 17.069, 20.899], [-3.34, 17.065, 22.132], [-1.39, 15.116, 22.139], [-3.33, 15.12, 19.284], [0.969, 6.829, 16.028], [1.943, 3.897, 15.996], [-2.926, 8.763, 15.996], [-1.952, 5.848, 15.985], [-0.97, 2.925, 15.993], [0.008, -0.006, 16.026], [-4.87, 4.873, 15.984], [-3.895, 1.957, 15.994], [0.979, 1.945, 16.189], [-5.838, 2.92, 16.188], [-2.918, 3.905, 16.165], [-1.946, 0.982, 16.215], [2.922, 5.841, 16.218], [-3.905, 6.816, 16.168], [-0.983, 7.801, 16.19], [-0.005, 4.877, 16.192], [-1.949, 0.975, 13.88], [2.924, 5.848, 13.88], [-5.848, 2.924, 13.88], [-0.975, 7.797, 13.88], [0.0, 4.873, 13.88], [0.975, 1.949, 13.88], [-3.898, 6.822, 13.88], [-2.924, 3.898, 13.88], [1.949, 3.898, 13.866], [-4.873, 4.873, 13.866], [-1.949, 5.848, 13.866], [-0.975, 2.924, 13.866], [0.0, 0.0, 13.866], [-2.924, 8.772, 13.866], [-3.898, 1.949, 13.866], [0.975, 6.822, 13.866], [-0.975, 2.924, 11.624], [0.0, 0.0, 11.624], [-4.873, 4.873, 11.624], [-3.898, 1.949, 11.624], [0.975, 6.822, 11.624], [1.949, 3.898, 11.624], [-2.924, 8.772, 11.624], [-1.949, 5.848, 11.624], [2.924, 5.848, 11.628], [-3.898, 6.822, 11.628], [-0.975, 7.797, 11.628], [0.0, 4.873, 11.628], [0.975, 1.949, 11.628], [-5.848, 2.924, 11.628], [-2.924, 3.898, 11.628], [-1.949, 0.975, 11.628], [0.0, 4.873, 9.386], [0.975, 1.949, 9.386], [-3.898, 6.822, 9.386], [-2.924, 3.898, 9.386], [-1.949, 0.975, 9.386], [2.924, 5.848, 9.386], [-5.848, 2.924, 9.386], [-0.975, 7.797, 9.386], [0.0, 0.0, 9.391], [-2.924, 8.772, 9.391], [-3.898, 1.949, 9.391], [0.975, 6.822, 9.391], [1.949, 3.898, 9.391], [-4.873, 4.873, 9.391], [-1.949, 5.848, 9.391], [-0.975, 2.924, 9.391], [0.975, 6.822, 7.271], [1.949, 3.898, 7.271], [-2.924, 8.772, 7.271], [-1.949, 5.848, 7.271], [-0.975, 2.924, 7.271], [0.0, 0.0, 7.271], [-4.873, 4.873, 7.271], [-3.898, 1.949, 7.271], [0.975, 1.949, 7.034], [-5.848, 2.924, 7.034], [-2.924, 3.898, 7.034], [-1.949, 0.975, 7.034], [2.924, 5.848, 7.034], [-3.898, 6.822, 7.034], [-0.975, 7.797, 7.034], [0.0, 4.873, 7.034]]}}], "notes_on_the_results": {"notes": ["in the slab's own method the sheet's conduction edge lies at −0.50 eV from the Fermi level, so with 0.1 eV of smearing electrons enter that band and hold the Fermi level there; the electron barrier uses HSE06's edge with its spin–orbit shift, which lies at −0.18 eV from that one", "a negative electron barrier means that there is none, and its size is overstated, by up to 0.18 eV, since in the slab's own method, which has no spin–orbit coupling, that band begins to fill so much later"]}, "run_times": ["starting structure from the learned potential PET-MAD, 2 runs (94 to 110 atoms): 34 to 56 s each on 16 vCPUs (AMD EPYC, Intel Xeon).", "r²SCAN+rVV10 relaxation in our DFT code (94 atoms): 654 s on 16 vCPUs (Intel Xeon).", "r²SCAN+rVV10 single point in our DFT code, 2 runs (94 to 110 atoms): 233 to 429 s each on 60 vCPUs (Intel Xeon).", "r²SCAN+rVV10 single points on the whole and its two parts in our DFT code (94 atoms): 315 s on 16 vCPUs (Intel Xeon).", "r²SCAN+rVV10 relaxation in our DFT code (110 atoms): 376 s on 60 vCPUs (Intel Xeon).", "r²SCAN+rVV10 single points on the whole and its two parts in our DFT code (110 atoms): 260 s on 60 vCPUs (Intel Xeon).", "HSE06 run on the free sheet of BiOBr for its spin–orbit shifts, without the coupling, started from r²SCAN, in our DFT code (6 atoms): 557 s on 16 vCPUs (Intel Xeon).", "HSE06 run on the free sheet of BiOBr for its spin–orbit shifts, with the coupling, started from r²SCAN, in our DFT code (6 atoms): 3,389 s on 16 vCPUs (Intel Xeon)."]}